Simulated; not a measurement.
{"material": "amorphous SiO₂/largely crystalline HfO₂ with an oxide layer of 50% Ce and 50% Gd", "family": "dipole layers between amorphous silica and largely crystalline hafnia", "design": {"dopant": "Ce", "codopant": "Gd", "share": 50}, "added_cations_1e14_per_cm2": {"Ce": 3.63, "Gd": 3.63}, "method": "Learned potentials made this structure. NEP89 quenched the two films, and PET-MAD relaxed them, and then, with every mass set to 25 u, melted the middle of the stack at 5000 K, held it at 3200 K for 4.5 ps, cooled it to 1400 K in 9 ps and then to 100 K, and relaxed it. r²SCAN in VASP at 420 eV (PAW, Γ point, dipole correction) then relaxed it for up to 12 steps, towards 0.12 eV/Å. Atoms tagged 0 stayed where the potentials put them, and those tagged 2 moved as one body. A threshold shift is the vacuum step of a blank, which is the same stack with a layer of HfO₂, less this stack's. The learned potential is poor for open 4f shells, so it melted Y in place of Gd, and only the DFT relaxation tells the two apart. There Gd is trivalent, with its 4f electrons held in the core, so their levels are left out of the gap. Our DFT code has no PAW file of Eu, Gd or Yb with 4f in the core, so VASP calculated these cells. The undoped ones are our DFT code's.", "check_against_measurements": "This method missed its check: for six elements, differences between mean shifts were 0.32 V off, where 0.25 was allowed and predicting no change gives 0.44. That supports a large change's direction, and not its size. The other quantities are unchecked. No measured shift was compared for Ce. Measured with Gd alone, in other stacks: about −0.35 V from a cap of unknown dose, though +0.11 V without the gate's silicon overlayer (Caraveo-Frescas et al., Applied Physics Letters, 2012).", "limits": "There is no silicon channel, gate metal or fixed charge, and the layer was put at the interface by hand. The potentials have no explicit long-range electrostatics. PET-MAD's energies favour large dipoles more than r²SCAN's do, so it probably exaggerates differences between layers. The slab's free faces can set its gap. The melt's height is fixed by an assumed volume for each oxide, which the added thickness mostly repeats.", "note": "This is one small glass. Its step scatters from glass to glass by 0.6 to 1.2 V, depending on the layer, so only the mean of many is a prediction. A state's shares are of its weight inside VASP's PAW spheres, and another division would give other shares.", "zero_of_the_shifts": "The blank only adds HfO₂ to HfO₂, which should shift nothing, yet its vacuum step lies 0.26 ± 0.05 V from that of the stack with no layer, for an unknown cause. So the zero of these shifts is unsure by about that much, and those from the blank were mostly more negative than the measured ones.", "threshold_shift_of_all_cells_V": {"mean": -0.372, "standard_error": 0.061, "cells": 125, "mean_from_the_stack_with_no_layer": -0.116}, "r2SCAN": {"vacuum_step_hafnia_less_silica_eV": -0.795, "slab_gap_eV": 1.059, "highest_filled_state_shares": {"O": 0.94, "Si": 0.0, "Hf": 0.05, "Gd": 0.0, "Ce": 0.0}, "lowest_empty_state_shares": {"O": 0.01, "Si": 0.0, "Hf": 0.0, "Gd": 0.0, "Ce": 0.99}, "threshold_shift_V": 0.021, "largest_force_left_eV_per_angstrom": 0.168, "dopants": {"Ce": {"effective_coordination_number": 4.65, "oxygen_bond_angstrom": 2.236, "share_of_its_oxygens_on_Si": 0.25, "share_of_its_oxygens_on_Hf": 0.62}, "Gd": {"effective_coordination_number": 5.09, "oxygen_bond_angstrom": 2.287, "share_of_its_oxygens_on_Si": 0.5, "share_of_its_oxygens_on_Hf": 0.45}}, "Si_O_Si_bridges": 41, "oxygens_on_one_Si": 14, "O_O_bonds": 0}, "structure_from_the_learned_potentials": {"cell_angstrom": [10.5, 10.5, 29.0], "elements": "O O O O O O Si O O O O Si O Si O O O O O O Si Si O O O Si O O Si Si O O Si O O O Si Si O O O Si O Si O Si O O O O O Si Si Si O O Si Si O Si O Si O Si O O O Si O O O Si O O O Hf O O O Hf Hf Hf O O O Hf Hf O O O O O O O O O O O Hf O O Hf O Hf O Hf O O Hf Hf O O Hf O O Hf Hf Hf O O O O O Hf Hf Hf O O O O O O Hf O O O Hf Hf O O Hf Hf O O O Gd O O O O O Gd O O Ce Ce O Ce O O O Gd O Ce O Gd", "tags": "1000110101101101010001000110101111010011010010111001100011011011001000101211222212112122121222211111122121122121211221122221211112122112111222121111111111111111111111", "positions_angstrom": [[0.591, 7.705, 13.036], [0.661, 9.747, 7.977], [6.392, 0.08, 5.712], [7.056, 6.276, 7.601], [0.154, 1.646, 10.531], [8.021, 3.526, 18.88], [3.548, 4.322, 8.223], [0.448, 0.499, 12.847], [1.014, 5.761, 5.354], [1.474, 9.944, 10.617], [6.347, 7.289, 12.519], [2.032, 4.522, 5.653], [4.844, 7.503, 10.334], [7.81, 9.164, 9.284], [0.21, 8.219, 5.859], [8.548, 2.366, 9.327], [8.786, 9.761, 6.701], [3.471, 5.547, 9.268], [6.623, 9.384, 8.126], [3.448, 2.837, 8.871], [7.683, 5.137, 8.532], [5.756, 8.311, 11.416], [4.848, 4.446, 7.254], [6.923, 8.059, 5.776], [3.56, 4.6, 5.001], [9.825, 6.803, 9.164], [4.483, 4.271, 11.616], [0.083, 6.417, 7.765], [1.895, 9.587, 9.077], [8.781, 2.547, 7.726], [8.92, 8.09, 8.817], [2.616, 6.778, 11.44], [3.498, 1.572, 15.255], [4.184, 1.477, 16.745], [0.452, 0.403, 5.598], [0.849, 5.193, 12.506], [10.4, 6.648, 6.155], [6.131, 1.59, 6.279], [2.56, 8.1, 9.088], [6.961, 4.654, 12.179], [1.228, 3.154, 5.204], [1.026, 6.702, 11.854], [7.602, 1.926, 6.838], [0.953, 1.858, 6.165], [9.037, 10.12, 14.31], [5.069, 4.354, 5.647], [8.772, 5.672, 9.598], [7.085, 8.766, 10.63], [6.089, 2.35, 11.042], [2.431, 1.623, 6.774], [10.278, 2.245, 7.219], [1.244, 0.857, 11.429], [9.069, 1.285, 10.403], [3.51, 1.493, 7.966], [5.62, 2.829, 5.327], [5.017, 1.381, 7.432], [6.906, 5.947, 13.19], [6.026, 3.949, 11.017], [8.871, 6.285, 5.669], [3.362, 6.988, 10.003], [2.564, 1.685, 11.792], [7.275, 6.494, 6.01], [0.286, 6.992, 10.43], [9.356, 0.878, 13.358], [2.263, 4.556, 7.265], [8.531, 4.134, 7.594], [8.739, 10.428, 9.622], [10.399, 9.663, 6.531], [6.222, 5.468, 5.255], [3.064, 0.186, 8.776], [4.12, 8.111, 16.301], [7.186, 9.444, 6.591], [5.989, 10.491, 17.918], [4.049, 10.265, 23.987], [7.304, 2.01, 16.238], [9.324, 8.02, 19.751], [9.286, 2.618, 21.985], [7.546, 7.824, 23.941], [7.551, 10.267, 23.99], [5.797, 3.866, 23.569], [4.09, 9.936, 17.247], [7.548, 1.207, 22.464], [4.246, 9.164, 19.397], [3.959, 1.618, 20.11], [4.047, 2.572, 23.937], [9.252, 2.343, 19.839], [4.052, 6.452, 22.464], [9.299, 0.088, 22.176], [7.653, 9.114, 19.948], [4.046, 5.015, 23.995], [7.516, 1.366, 20.342], [2.292, 2.612, 21.984], [0.552, 5.012, 23.999], [9.294, 7.866, 21.984], [5.801, 0.089, 22.172], [0.578, 9.153, 19.965], [0.557, 1.25, 20.306], [7.001, 8.402, 16.032], [2.165, 2.519, 19.796], [9.459, 9.133, 17.997], [0.666, 6.694, 20.352], [5.801, 9.117, 23.562], [5.794, 2.615, 21.981], [7.475, 5.372, 18.672], [7.547, 5.016, 23.999], [0.738, 5.436, 18.747], [9.422, 1.375, 18.101], [0.542, 2.57, 23.94], [9.296, 3.866, 23.574], [5.959, 8.211, 19.931], [5.8, 5.336, 22.18], [7.155, 5.308, 16.709], [7.548, 6.455, 22.469], [2.647, 4.372, 19.268], [2.267, 9.608, 18.06], [2.302, 9.114, 23.562], [0.552, 6.449, 22.467], [2.564, 6.607, 16.251], [2.606, 5.66, 14.455], [2.308, 7.861, 21.977], [7.541, 2.573, 23.942], [4.056, 7.822, 23.935], [9.3, 5.339, 22.187], [2.413, 8.252, 19.824], [4.048, 1.203, 22.462], [4.2, 5.511, 18.793], [9.354, 6.28, 18.511], [7.511, 6.584, 20.356], [2.373, 6.859, 18.362], [0.557, 7.82, 23.934], [0.232, 3.749, 19.624], [2.3, 5.334, 22.177], [9.299, 9.118, 23.567], [4.075, 6.785, 20.378], [0.942, 7.655, 15.683], [0.55, 10.261, 23.993], [0.454, 10.492, 18.353], [5.888, 6.838, 16.14], [1.621, 1.848, 17.994], [2.297, 0.086, 22.173], [0.548, 1.202, 22.467], [2.298, 3.865, 23.57], [1.213, 5.116, 16.806], [5.801, 7.864, 21.977], [8.547, 1.142, 11.947], [8.078, 10.2, 16.549], [0.279, 0.331, 16.226], [4.491, 2.122, 14.056], [9.364, 2.233, 14.23], [9.546, 4.209, 15.788], [5.862, 5.634, 14.42], [4.688, 1.156, 12.079], [2.229, 2.626, 15.035], [5.897, 6.908, 18.347], [5.921, 1.944, 18.999], [0.349, 2.539, 16.282], [8.362, 5.928, 13.893], [2.961, 4.176, 13.095], [6.494, 4.536, 9.54], [4.997, 9.57, 12.022], [5.632, 4.219, 19.097], [10.424, 5.991, 14.536], [4.232, 5.529, 16.81], [7.591, 3.621, 15.163], [3.008, 10.493, 15.149], [0.94, 9.502, 14.589]]}, "structure_after_r2SCAN": {"cell_angstrom": [10.5, 10.5, 29.0], "elements": "O O O O O O Si O O O O Si O Si O O O O O O Si Si O O O Si O O Si Si O O Si O O O Si Si O O O Si O Si O Si O O O O O Si Si Si O O Si Si O Si O Si O Si O O O Si O O O Si O O O Hf O O O Hf Hf Hf O O O Hf Hf O O O O O O O O O O O Hf O O Hf O Hf O Hf O O Hf Hf O O Hf O O Hf Hf Hf O O O O O Hf Hf Hf O O O O O O Hf O O O Hf Hf O O Hf Hf O O O Gd O O O O O Gd O O Ce Ce O Ce O O O Gd O Ce O Gd", "tags": "1000110101101101010001000110101111010011010010111001100011011011001000101211222212112122121222211111122121122121211221122221211112122112111222121111111111111111111111", "positions_angstrom": [[0.628, 7.56, 12.926], [0.661, 9.747, 7.977], [6.392, 0.08, 5.712], [7.056, 6.276, 7.601], [0.188, 1.618, 10.445], [8.242, 3.428, 18.59], [3.548, 4.322, 8.223], [0.472, 0.46, 12.748], [1.014, 5.761, 5.354], [1.492, 9.88, 10.578], [6.532, 7.021, 12.183], [2.032, 4.522, 5.653], [4.915, 7.542, 10.171], [7.822, 9.189, 9.267], [0.21, 8.219, 5.859], [8.564, 2.404, 9.328], [8.786, 9.761, 6.701], [3.5, 5.545, 9.251], [6.623, 9.384, 8.126], [3.448, 2.837, 8.871], [7.683, 5.137, 8.532], [5.824, 8.209, 11.349], [4.848, 4.446, 7.254], [6.923, 8.059, 5.776], [3.56, 4.6, 5.001], [9.821, 6.782, 9.155], [4.556, 4.069, 11.471], [0.083, 6.417, 7.765], [1.911, 9.557, 9.028], [8.781, 2.547, 7.726], [8.908, 8.074, 8.85], [2.7, 6.807, 11.356], [3.631, 1.434, 15.02], [4.31, 1.319, 16.507], [0.452, 0.403, 5.598], [0.978, 5.053, 12.312], [10.4, 6.648, 6.155], [6.131, 1.59, 6.279], [2.596, 8.088, 8.988], [7.054, 4.35, 12.064], [1.228, 3.154, 5.204], [1.121, 6.599, 11.743], [7.602, 1.926, 6.838], [0.953, 1.858, 6.165], [9.036, 9.921, 14.1], [5.069, 4.354, 5.647], [8.754, 5.671, 9.615], [7.084, 8.933, 10.643], [6.14, 2.142, 10.808], [2.431, 1.623, 6.774], [10.278, 2.245, 7.219], [1.259, 0.811, 11.34], [9.091, 1.278, 10.336], [3.51, 1.493, 7.966], [5.62, 2.829, 5.327], [5.017, 1.381, 7.432], [7.052, 5.729, 12.956], [6.083, 3.742, 10.88], [8.871, 6.285, 5.669], [3.425, 7.011, 9.915], [2.606, 1.602, 11.704], [7.275, 6.494, 6.01], [0.358, 6.93, 10.352], [9.374, 0.725, 13.248], [2.263, 4.556, 7.265], [8.531, 4.134, 7.594], [8.779, 10.455, 9.497], [10.399, 9.663, 6.531], [6.222, 5.468, 5.255], [3.064, 0.186, 8.776], [4.287, 7.967, 15.998], [7.186, 9.444, 6.591], [6.149, 10.271, 17.592], [4.247, 10.133, 23.601], [7.222, 1.99, 16.266], [9.51, 7.863, 19.399], [9.484, 2.486, 21.6], [7.744, 7.693, 23.556], [7.749, 10.136, 23.604], [5.995, 3.734, 23.184], [4.244, 9.772, 16.973], [7.746, 1.076, 22.079], [4.402, 9.0, 19.032], [4.159, 1.482, 19.697], [4.245, 2.44, 23.551], [9.445, 2.205, 19.504], [4.25, 6.32, 22.078], [9.497, -0.044, 21.79], [7.845, 8.958, 19.545], [4.244, 4.884, 23.609], [7.711, 1.231, 19.955], [2.49, 2.48, 21.599], [0.75, 4.88, 23.614], [9.492, 7.734, 21.598], [5.999, -0.043, 21.787], [0.753, 8.998, 19.646], [0.749, 1.11, 19.946], [7.181, 8.23, 15.729], [2.377, 2.362, 19.435], [9.679, 8.955, 17.656], [0.868, 6.536, 19.978], [5.999, 8.985, 23.176], [5.992, 2.484, 21.596], [7.663, 5.246, 18.356], [7.745, 4.885, 23.613], [0.93, 5.29, 18.383], [9.596, 1.217, 17.778], [0.74, 2.438, 23.554], [9.494, 3.735, 23.188], [6.141, 8.084, 19.568], [5.998, 5.204, 21.794], [7.336, 5.208, 16.402], [7.746, 6.324, 22.084], [2.835, 4.208, 18.902], [2.409, 9.409, 17.723], [2.5, 8.982, 23.177], [0.75, 6.318, 22.081], [2.773, 6.466, 15.946], [2.77, 5.538, 14.16], [2.506, 7.729, 21.592], [7.739, 2.442, 23.557], [4.254, 7.691, 23.549], [9.498, 5.208, 21.802], [2.573, 8.076, 19.478], [4.246, 1.071, 22.076], [4.384, 5.35, 18.469], [9.548, 6.126, 18.166], [7.705, 6.465, 19.992], [2.572, 6.673, 18.022], [0.755, 7.688, 23.548], [0.433, 3.553, 19.12], [2.498, 5.202, 21.791], [9.497, 8.987, 23.182], [4.264, 6.645, 20.015], [1.145, 7.524, 15.518], [0.748, 10.129, 23.607], [0.642, 10.322, 18.055], [6.038, 6.72, 15.86], [1.82, 1.633, 17.659], [2.495, -0.046, 21.788], [0.746, 1.07, 22.081], [2.496, 3.734, 23.184], [1.355, 4.974, 16.429], [5.999, 7.733, 21.592], [8.564, 1.082, 11.865], [8.226, 10.041, 16.306], [0.406, 0.19, 15.932], [4.645, 1.984, 13.838], [9.334, 2.034, 14.191], [9.611, 4.036, 15.631], [6.0, 5.496, 14.186], [4.761, 0.932, 11.898], [2.362, 2.487, 14.778], [6.066, 6.755, 18.018], [6.162, 1.823, 18.547], [0.454, 2.392, 16.078], [8.506, 5.72, 13.65], [2.982, 3.952, 12.889], [6.497, 4.467, 9.468], [5.007, 9.316, 12.158], [5.84, 4.084, 18.73], [10.541, 5.838, 14.458], [4.407, 5.363, 16.492], [7.633, 3.502, 14.994], [3.175, 10.358, 14.856], [1.134, 9.342, 14.369]]}, "run_times": ["melt and quench of 2 cells with the learned potential PET-MAD, 64 runs (166 atoms): 2,301 to 6,951 s each on 4 vCPUs (AMD EPYC, Intel Xeon).", "r²SCAN relaxation in VASP, 128 runs (166 atoms): 1,410 to 22,341 s each on 16 vCPUs (AMD EPYC, Intel Xeon).", "HSE06 single point in VASP, 4 runs (166 atoms): 1,555 to 2,785 s each on 16 vCPUs (AMD EPYC, Intel Xeon)."]}